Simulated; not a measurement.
{"formula": "VCoPt3", "space_group": "C2/c", "property": "altermagnetism and spin splitting", "method": {"name": "r²SCAN", "program": "dft", "known_error": "Its classing of a given order agreed with a second analysis for all 137 antiferromagnets in our tests, so it is as sure as the calculated order and structure."}, "notes": ["In the calculated order, spins are opposed in all of the Co–V pairs at 2.71 Å and in none at 2.81 Å. The real crystal's pattern can be another.", "The values leave out spin–orbit coupling.", "The remaining notes are on the crystal's structure and ground state.", "r²SCAN puts the magnetic metals Cr, Fe and Co too low in energy beside many of their compounds, so one that has been made can seem unstable, most of all where that element is among its competing phases.", "r²SCAN can give a metal moments that are too large, or that the real one lacks, and can choose the wrong order."], "structure": {"cell": {"a": 4.639, "b": 13.871, "c": 4.628, "beta": 108.32}, "sites": [["V", "4e", 0, 0.1474, 0.25], ["Co", "4e", 0, 0.35, 0.25], ["Pt", "4e", 0, 0.5571, 0.25], ["Pt", "4e", 0, 0.7496, 0.25], ["Pt", "4e", 0, 0.9441, 0.25]], "relaxed_in": "r²SCAN", "starting_structure": "a calculated one from the Alexandria database"}, "values": {"is_altermagnet": false, "largest_spin_moment_within_a_sphere_μB": 2.12}, "ground_state": {"method": "r²SCAN", "program": "dft", "energy_above_hull_meV_per_atom": 44, "magnetic_order": "antiferromagnetic"}, "notes_on_the_results": {"notes": ["It isn't an altermagnet, since a translation takes one spin's atoms to the other's, which makes the two spins' bands the same at every k-point. None of the orders that were searched is one."]}}